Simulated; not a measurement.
{"material": "amorphous SiO₂/largely crystalline HfO₂ with an oxide layer of 75% P and 25% Nd", "family": "dipole layers between amorphous silica and largely crystalline hafnia", "design": {"dopant": "P", "codopant": "Nd", "share": 25}, "added_cations_1e14_per_cm2": {"Nd": 1.81, "P": 5.44}, "method": "Learned potentials made this structure. NEP89 quenched the two films, and PET-MAD relaxed them, and then, with every mass set to 25 u, melted the middle of the stack at 5000 K, held it at 3200 K for 4.5 ps, cooled it to 1400 K in 9 ps and then to 100 K, and relaxed it. r²SCAN in our DFT code at 500 eV (PAW, Γ point, dipole correction) then relaxed it for up to 12 steps, towards 0.12 eV/Å. Atoms tagged 0 stayed where the potentials put them, and those tagged 2 moved as one body. The undoped stacks' and crystalline oxides' values were calculated beforehand in our DFT code, with the same PAW files. A threshold shift is the vacuum step of a blank, which is the same stack with a layer of HfO₂, less this stack's. The learned potential is poor for open 4f shells, so it melted La in place of Nd, and only the DFT relaxation tells the two apart. There Nd is trivalent, with its 4f electrons held in the core, so their levels are left out of the gap. In trials with P alone, no chain of bonds joined the silica to the hafnia in 3 of 16 cells. The shift of such a cell is that of two separate faces with the oxide between them, and not of a bonded gate stack.", "check_against_measurements": "This method missed its check: for six elements, differences between mean shifts were 0.32 V off, where 0.25 was allowed and predicting no change gives 0.44. That supports a large change's direction, and not its size. The other quantities are unchecked. No measured shift was compared for Nd. No measured shift was compared for P.", "limits": "There is no silicon channel, gate metal or fixed charge, and the layer was put at the interface by hand. The potentials have no explicit long-range electrostatics. PET-MAD's energies favour large dipoles more than r²SCAN's do, so it probably exaggerates differences between layers. The slab's free faces can set its gap. The melt's height is fixed by an assumed volume for each oxide, which the added thickness mostly repeats.", "note": "This is one small glass. Its step scatters from glass to glass by 0.6 to 1.2 V, depending on the layer, so only the mean of many is a prediction. A state's shares are as our DFT code divides it among the atoms, and another division would give other shares.", "caution": "Some of these results are doubtful; see the notes after them.", "zero_of_the_shifts": "The blank only adds HfO₂ to HfO₂, which should shift nothing, yet its vacuum step lies 0.26 ± 0.05 V from that of the stack with no layer, for an unknown cause. So the zero of these shifts is unsure by about that much, and those from the blank were mostly more negative than the measured ones.", "threshold_shift_of_all_cells_V": {"mean": -0.706, "standard_error": 0.099, "cells": 126, "mean_from_the_stack_with_no_layer": -0.432}, "r2SCAN": {"vacuum_step_hafnia_less_silica_eV": 1.371, "slab_gap_eV": 2.865, "highest_filled_state_shares": {"O": 0.95, "Si": 0.0, "Hf": 0.05, "P": 0.0, "Nd": 0.0}, "lowest_empty_state_shares": {"O": 0.7, "Si": 0.3, "Hf": 0.0, "P": 0.0, "Nd": 0.0}, "threshold_shift_V": -1.918, "largest_force_left_eV_per_angstrom": 0.068, "dopants": {"Nd": {"effective_coordination_number": 5.69, "oxygen_bond_angstrom": 2.381, "share_of_its_oxygens_on_Si": 0.36, "share_of_its_oxygens_on_Hf": 0.0}, "P": {"effective_coordination_number": 3.9, "oxygen_bond_angstrom": 1.535, "share_of_its_oxygens_on_Si": 0.22, "share_of_its_oxygens_on_Hf": 0.43}}, "Si_O_Si_bridges": 43, "oxygens_on_one_Si": 9, "O_O_bonds": 0}, "structure_from_the_learned_potentials": {"cell_angstrom": [10.5, 10.5, 30.0], "elements": "O O Si Si O O O O O Si O O O Si Si Si O O Si O Si O O Si O Si O Si O O O O O O O Si Si O Si O Si Si Si O O O Si Si O Si O O O O Si O O Si O O O O O O Si O O O O O Si O Hf O O O O Hf Hf Hf O O O O O Hf O Hf O Hf O O O O Hf Hf O O Hf O O O Hf Hf Hf O O O O Hf O O Hf O O Hf Hf O O O O O O O O Hf O Hf O O O O Hf O O O Hf Hf O Hf O O Hf O P P P Nd O O O O P O P O O O O O O O O O O P O O O Nd", "tags": "01011100010100111110101100111011011000000010000101000001101110110101001122121222111121212111222212121112122211222112112212211112111212212221121211111111111111111111111111", "positions_angstrom": [[4.548, 9.423, 6.211], [9.806, 3.428, 9.327], [1.286, 8.733, 8.82], [0.383, 2.264, 9.733], [4.746, 5.294, 10.981], [3.772, 0.077, 9.895], [8.358, 1.677, 8.381], [8.595, 7.397, 7.674], [8.01, 4.345, 7.486], [3.803, 6.322, 10.12], [7.079, 8.586, 5.721], [10.364, 1.02, 10.658], [4.397, 6.359, 8.598], [4.321, 5.8, 7.101], [8.744, 9.219, 16.24], [3.328, 9.446, 10.971], [9.459, 9.06, 10.023], [8.375, 5.074, 12.43], [9.641, 4.194, 12.881], [0.946, 1.65, 8.363], [9.37, 7.577, 9.152], [2.76, 8.645, 8.132], [5.99, 1.333, 9.629], [4.337, 3.932, 11.821], [8.089, 6.135, 5.495], [7.242, 4.876, 6.142], [9.462, 7.386, 12.702], [4.374, 1.566, 9.633], [9.045, 9.318, 14.639], [6.336, 0.711, 5.239], [3.686, 7.885, 10.653], [2.305, 5.635, 10.242], [6.229, 2.314, 7.278], [8.429, 5.932, 15.491], [2.822, 4.229, 12.362], [0.662, 1.818, 6.752], [0.393, 9.435, 6.145], [3.767, 2.085, 8.213], [6.037, 2.273, 5.681], [2.039, 2.406, 6.176], [8.977, 3.139, 7.95], [6.831, 1.205, 8.279], [10.462, 9.947, 10.96], [0.237, 0.528, 5.846], [6.647, 10.227, 7.658], [4.456, 2.57, 5.54], [3.451, 2.866, 6.796], [10.038, 8.551, 13.634], [1.895, 8.942, 5.703], [1.729, 4.442, 11.202], [9.952, 2.892, 6.667], [6.951, 3.549, 5.169], [3.434, 4.455, 7.078], [9.718, 8.455, 5.552], [8.378, 7.651, 6.087], [4.216, 2.586, 10.879], [1.606, 3.028, 10.421], [3.227, 8.516, 6.558], [7.204, 1.174, 13.518], [0.292, 4.67, 11.868], [3.513, 9.987, 12.423], [3.613, 6.975, 6.231], [3.866, 5.182, 18.409], [6.824, 7.021, 12.251], [6.135, 9.835, 6.161], [8.678, 6.617, 10.239], [0.512, 7.299, 8.996], [0.706, 7.911, 14.674], [0.296, 9.447, 7.758], [5.799, 5.492, 6.535], [8.268, 6.625, 11.838], [1.518, 9.429, 10.333], [1.401, 0.152, 23.301], [5.236, 8.906, 22.822], [1.186, 7.162, 21.145], [0.033, 0.156, 24.774], [3.842, 6.994, 20.646], [9.238, 1.901, 24.401], [1.4, 7.152, 23.3], [9.238, 8.9, 24.404], [5.424, 10.132, 15.583], [10.201, 4.51, 14.386], [3.576, 9.187, 19.428], [9.032, 1.664, 15.221], [5.281, 7.155, 24.78], [7.687, 7.201, 19.618], [8.093, 0.151, 24.83], [4.882, 5.238, 20.76], [2.513, 1.902, 23.017], [10.259, 5.408, 20.691], [6.487, 3.954, 21.028], [6.395, 7.132, 21.186], [0.034, 7.154, 24.774], [8.093, 3.652, 24.828], [3.985, 8.9, 24.405], [6.65, 7.152, 23.306], [6.131, 5.777, 18.946], [10.486, 5.408, 22.817], [4.515, 9.961, 17.835], [7.761, 1.902, 23.018], [6.365, 10.381, 21.09], [0.576, 2.346, 18.838], [9.747, 1.892, 17.162], [1.4, 3.652, 23.3], [5.07, 8.731, 20.756], [8.092, 7.151, 24.831], [5.281, 0.154, 24.779], [7.762, 5.403, 23.017], [4.85, 8.182, 16.875], [7.6, 3.809, 19.404], [7.764, 8.901, 23.018], [5.282, 3.654, 24.78], [3.985, 5.401, 24.406], [0.877, 8.796, 19.176], [5.857, 0.706, 18.352], [3.986, 1.9, 24.407], [7.448, 0.05, 19.392], [3.651, 3.781, 20.551], [10.486, 8.906, 22.818], [5.235, 5.406, 22.823], [1.228, 5.525, 19.151], [0.033, 3.653, 24.772], [2.84, 3.653, 24.828], [2.944, 0.437, 17.142], [0.348, 5.91, 16.226], [10.362, 1.899, 20.72], [6.215, 8.715, 19.104], [6.65, 0.151, 23.307], [9.143, 3.618, 20.782], [8.671, 8.881, 19.258], [9.154, 7.145, 21.007], [2.841, 0.151, 24.829], [2.203, 7.427, 19.375], [10.486, 1.907, 22.815], [2.514, 8.902, 23.014], [9.054, 0.362, 20.688], [9.237, 5.402, 24.402], [6.649, 3.652, 23.306], [5.234, 1.907, 22.822], [2.221, 3.762, 19.21], [1.022, 1.659, 16.213], [2.84, 7.152, 24.827], [10.227, 9.069, 20.71], [2.513, 5.402, 23.016], [0.645, 7.46, 16.198], [8.156, 2.198, 14.103], [2.535, 1.762, 16.472], [4.853, 1.088, 13.7], [5.45, 5.455, 16.402], [7.48, 3.463, 14.581], [8.319, 2.031, 18.724], [5.248, 3.589, 13.06], [9.596, 5.04, 15.727], [9.488, 3.93, 16.748], [5.78, 8.63, 15.744], [5.918, 3.594, 18.058], [2.828, 2.921, 17.427], [0.074, 9.643, 12.531], [5.699, 7.818, 14.505], [3.306, 1.911, 15.163], [1.134, 3.672, 21.085], [8.73, 5.489, 19.12], [9.863, 8.113, 16.768], [1.03, 0.216, 21.201], [9.186, 2.632, 12.908], [5.284, 4.971, 17.804], [7.257, 8.562, 16.373], [8.905, 0.002, 17.169], [1.875, 7.65, 16.994], [6.354, 5.527, 14.14]]}, "structure_after_r2SCAN": {"cell_angstrom": [10.5, 10.5, 30.0], "elements": "O O Si Si O O O O O Si O O O Si Si Si O O Si O Si O O Si O Si O Si O O O O O O O Si Si O Si O Si Si Si O O O Si Si O Si O O O O Si O O Si O O O O O O Si O O O O O Si O Hf O O O O Hf Hf Hf O O O O O Hf O Hf O Hf O O O O Hf Hf O O Hf O O O Hf Hf Hf O O O O Hf O O Hf O O Hf Hf O O O O O O O O Hf O Hf O O O O Hf O O O Hf Hf O Hf O O Hf O P P P Nd O O O O P O P O O O O O O O O O O P O O O Nd", "tags": "01011100010100111110101100111011011000000010000101000001101110110101001122121222111121212111222212121112122211222112112212211112111212212221121211111111111111111111111111", "positions_angstrom": [[4.548, 9.423, 6.211], [9.794, 3.444, 9.311], [1.286, 8.733, 8.82], [0.375, 2.289, 9.725], [4.677, 5.256, 10.933], [3.771, 0.059, 9.836], [8.358, 1.677, 8.381], [8.595, 7.397, 7.674], [8.01, 4.345, 7.486], [3.78, 6.337, 10.11], [7.079, 8.586, 5.721], [10.358, 1.042, 10.626], [4.397, 6.359, 8.598], [4.321, 5.8, 7.101], [8.597, 9.336, 16.129], [3.329, 9.464, 10.951], [9.455, 9.089, 9.965], [8.235, 5.161, 12.306], [9.514, 4.295, 12.737], [0.946, 1.65, 8.363], [9.369, 7.597, 9.142], [2.76, 8.645, 8.132], [5.981, 1.351, 9.621], [4.235, 3.937, 11.804], [8.089, 6.135, 5.495], [7.242, 4.876, 6.142], [9.199, 7.522, 12.583], [4.363, 1.558, 9.638], [8.866, 9.417, 14.52], [6.336, 0.711, 5.239], [3.662, 7.901, 10.636], [2.264, 5.697, 10.198], [6.229, 2.314, 7.278], [8.265, 6.078, 15.261], [2.723, 4.271, 12.316], [0.662, 1.818, 6.752], [0.393, 9.435, 6.145], [3.767, 2.085, 8.213], [6.037, 2.273, 5.681], [2.039, 2.406, 6.176], [8.977, 3.139, 7.95], [6.831, 1.205, 8.279], [10.441, 9.973, 10.921], [0.237, 0.528, 5.846], [6.647, 10.227, 7.658], [4.456, 2.57, 5.54], [3.451, 2.866, 6.796], [9.845, 8.62, 13.542], [1.895, 8.942, 5.703], [1.647, 4.52, 11.154], [9.952, 2.892, 6.667], [6.951, 3.549, 5.169], [3.434, 4.455, 7.078], [9.718, 8.455, 5.552], [8.378, 7.651, 6.087], [4.152, 2.549, 10.895], [1.577, 3.092, 10.383], [3.227, 8.516, 6.558], [7.022, 1.362, 13.255], [0.188, 4.785, 11.741], [3.486, 10.062, 12.376], [3.613, 6.975, 6.231], [3.543, 5.326, 18.087], [6.579, 7.014, 11.993], [6.135, 9.835, 6.161], [8.606, 6.646, 10.159], [0.512, 7.299, 8.996], [0.514, 7.948, 14.531], [0.296, 9.447, 7.758], [5.799, 5.492, 6.535], [8.068, 6.691, 11.715], [1.504, 9.451, 10.313], [1.041, 0.365, 23.029], [4.876, 9.119, 22.55], [0.829, 7.372, 20.882], [-0.327, 0.369, 24.502], [3.507, 7.193, 20.359], [8.878, 2.115, 24.129], [1.041, 7.365, 23.028], [8.878, 9.113, 24.132], [5.38, 10.241, 15.275], [10.072, 4.634, 14.23], [3.237, 9.405, 19.158], [8.839, 1.72, 14.999], [4.921, 7.368, 24.508], [7.343, 7.401, 19.342], [7.733, 0.365, 24.557], [4.566, 5.451, 20.498], [2.153, 2.115, 22.745], [9.934, 5.612, 20.419], [6.172, 4.188, 20.731], [6.042, 7.35, 20.906], [-0.326, 7.368, 24.502], [7.733, 3.866, 24.556], [3.626, 9.114, 24.133], [6.29, 7.365, 23.034], [5.776, 6.016, 18.635], [10.126, 5.621, 22.545], [4.269, 10.052, 17.574], [7.401, 2.115, 22.746], [5.997, 10.604, 20.807], [0.303, 2.512, 18.585], [9.552, 2.031, 16.965], [1.041, 3.865, 23.028], [4.708, 8.94, 20.504], [7.732, 7.364, 24.559], [4.922, 0.367, 24.506], [7.402, 5.616, 22.745], [4.652, 8.319, 16.536], [7.316, 3.996, 19.132], [7.404, 9.114, 22.746], [4.922, 3.867, 24.508], [3.625, 5.614, 24.134], [0.527, 8.989, 18.91], [5.563, 0.879, 17.99], [3.626, 2.114, 24.135], [7.102, 0.266, 19.145], [3.34, 3.99, 20.31], [10.127, 9.119, 22.545], [4.875, 5.62, 22.551], [0.93, 5.711, 18.905], [-0.327, 3.866, 24.5], [2.481, 3.866, 24.556], [2.733, 0.498, 16.726], [0.153, 5.991, 16.102], [10.044, 2.084, 20.47], [5.838, 8.931, 18.837], [6.29, 0.364, 23.034], [8.824, 3.818, 20.505], [8.306, 9.09, 18.997], [8.802, 7.342, 20.722], [2.481, 0.365, 24.557], [1.867, 7.633, 19.14], [10.126, 2.12, 22.543], [2.154, 9.115, 22.742], [8.708, 0.574, 20.429], [8.877, 5.615, 24.13], [6.29, 3.866, 23.034], [4.875, 2.12, 22.55], [1.936, 3.944, 18.962], [0.818, 1.862, 15.949], [2.48, 7.365, 24.555], [9.872, 9.271, 20.441], [2.153, 5.615, 22.744], [0.45, 7.531, 16.059], [8.013, 2.312, 13.888], [2.333, 1.898, 16.213], [4.715, 1.206, 13.63], [5.158, 5.591, 16.105], [7.419, 3.613, 14.378], [8.025, 2.211, 18.442], [5.129, 3.64, 13.054], [9.404, 5.157, 15.545], [9.221, 4.054, 16.549], [5.703, 8.748, 15.518], [5.639, 3.79, 17.789], [2.64, 2.957, 17.273], [0.019, 9.669, 12.479], [5.796, 7.895, 14.312], [3.112, 2.149, 14.919], [0.809, 3.865, 20.811], [8.4, 5.694, 18.838], [9.678, 8.184, 16.625], [0.69, 0.414, 20.923], [9.081, 2.732, 12.708], [4.975, 5.146, 17.526], [7.101, 8.72, 16.31], [8.83, 0.135, 16.997], [1.697, 7.749, 16.822], [6.227, 5.591, 14.017]]}, "notes_on_the_results": {"known_limit": "Where our DFT code holds a lanthanide's 4f shell in the core, it uses pslibrary's PAW files with an added f projector. That projector was set by agreement with VASP, so a repeat in VASP isn't wholly independent. "}, "run_times": ["melt and quench of 2 cells with the learned potential PET-MAD, 64 runs (170 atoms): 2,519 to 5,143 s each on 4 vCPUs (AMD EPYC, Intel Xeon).", "r²SCAN relaxation in our DFT code, 127 runs (170 atoms): 147 to 1,183 s each on 16 vCPUs (AMD EPYC, Intel Xeon).", "HSE06 single point in our DFT code, 4 runs (170 atoms): 701 to 963 s each on 16 vCPUs (Intel Xeon).", "r²SCAN relaxation in our DFT code (170 atoms): 905 s on 16 vCPUs (Intel Xeon)."]}